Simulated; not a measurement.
{"formula": "BaLaAl", "space_group": "Cmcm", "property": "plasma frequency and Fermi velocity", "method": {"name": "r²SCAN", "program": "The DFT code and BoltzTraP2 26.3.1", "known_error": "In our tests on 28 metals, its plasma frequencies missed the measured ones by 13% in the median and were mostly too high, most of all in the magnets Fe and FeSn, at 1.7 and 2.6 times the measured."}, "notes": ["BoltzTraP2 interpolated the bands from 9918 irreducible k-points. The sums over the Fermi surface are at 300 K, without spin–orbit coupling. The plasma frequency is Drude's, unscreened. All electrons are taken to have one mean free path λ, which isn't calculated. Correlations that make electrons heavier are left out.", "These are the figures of the magnetic order that is given, and can change much with that order."], "caution": "The crystal's structure or ground state is in some doubt; see the notes after the results.", "structure": {"cell": {"a": 4.693, "b": 24.451, "c": 4.396}, "sites": [["Ba", "4c", 0, 0.1785, 0.25], ["La", "4c", 0, 0.4362, 0.25], ["Al", "4c", 0, 0.032, 0.25]], "relaxed_in": "r²SCAN", "starting_structure": "a calculated one from the Alexandria database"}, "values": {"plasma_frequency_eV": 1.69, "rms_fermi_velocity_1e5_m_per_s": 2.35, "resistivity_times_mean_free_path_1e-16_ohm_m2": 47.4, "lowest_plasma_frequency_eV": 0.57, "highest_plasma_frequency_eV": 2.21, "resistivity_times_mean_free_path_along_best_axis_1e-16_ohm_m2": 28.9, "resistivity_times_mean_free_path_along_worst_axis_1e-16_ohm_m2": 359}, "ground_state": {"method": "r²SCAN", "program": "dft", "energy_above_hull_meV_per_atom": 76, "magnetic_order": "antiferromagnetic"}, "notes_on_the_results": {"notes": ["The plasma frequency is 2.21 eV along c, 1.83 along a and 0.57 along b, with a root mean square of 1.69. On their own k-mesh, these sums have 0.83 states per eV and atom at the Fermi level.", "The resistivity times λ is 28.9 × 10⁻¹⁶ Ω m² along c, 38.6 along a and 359 along b, with a harmonic mean of 47.4.", "The remaining notes are on the crystal's structure and ground state.", "Only some starts reach its moments, and DFT often gives such a metal moments that the real one lacks, so this one's may not be real."]}, "run_times": {"this_property": ["r²SCAN single point with band energies, 27 runs (12 atoms, 168 k-points, spin-polarised): from 34 s (bands at 45 k-points) to 4.3 min (bands at 902 k-points) on 16 vCPUs, summing to 46 min.", "BoltzTraP2, band interpolation and Boltzmann transport, 5 runs (12 atoms, 20 bands): from 5 s (45 irreducible k-points) to 24 s (1,428 irreducible k-points) on 4 vCPUs (AMD EPYC), summing to 51 s.", "BoltzTraP2, band interpolation and Boltzmann transport, 2 runs (12 atoms, 20 bands): 51 s (3,762 irreducible k-points) and 5.8 min (9,918 irreducible k-points) on 32 vCPUs.", "Together these used 16 vCPU-hours."]}}